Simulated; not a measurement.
{"step": "MoOCl3* → MoOCl2* + Cl*", "covered_by": "B*, 26 in the cell, or 23.2 a nm²", "face": "Mo(110)", "about": "Part of a network of reactions for the thermal atomic layer deposition of Mo on itself. The slab was cut from the crystal at rev-vdW-DF2's lattice (a = 3.149 Å), and is 6.7 Å thick, with its lowest 50% of atoms held. In rev-vdW-DF2's tests of this slab with Cl, CO and an adatom, a finer k-mesh than the energies' moved an energy of adsorption by up to 0.03 eV (1.5%), a wider cell (where the site was the same) by 0.02 eV (0.8%), and more held layers by 0.02 eV (0.9%), where the percentages are of those energies' mean size. ", "method": "Plane-wave PAW DFT in our DFT code. rev-vdW-DF2 made the structures and vibrations, from starts that learned potentials proposed, and r²SCAN+rVV10, optB88-vdW and RPBE are single points on those structures. optB88-vdW is close kin to rev-vdW-DF2, so their agreement shows little. RPBE has no dispersion, so it binds large fragments too weakly, to the slab and to each other. A star marks what is adsorbed. Energies are electronic, with no zero-point energy unless they say so. PET-MAD ran with D3 dispersion. The slab is Mo64, with its lowest 32 atoms held, in a cell of 1.12 nm² by 25 Å, with a dipole correction. Its k-mesh is 2×2 shifted for structures and 3×3 for energies, which are extrapolated from a Gaussian smearing of 0.2 eV. Each energy had a search for lower electronic states. rev-vdW-DF2's also tested for a magnet, and the other methods have spin only where it found one. In a bond or a structure the slab's atoms are marked (s) and the layer's (l), and z is from the slab's highest atom under the layer alone. Atoms count as bonded within 1.22 times the sum of their covalent radii plus 0.1 Å, and hollows of different stacking aren't told apart. Wavenumbers are with the slab held still, so by the reduced mass the stretch of a bond to one of its atoms is too low, by up to about half where that atom is much the lighter. The layer is held still too, so the stretch of a heavy atom's bond to one of its light atoms can be several times too low. The layer serves as the surface. Its atoms stay near their places in the lowest arrangement found in which all touch the slab, and none of the slab's moves by over about 1.8 Å. Each energy is taken against that layer alone. Whatever the equation names is added to the whole layer. Whether such a layer would form, or last at a process's temperature, isn't tested here. Each reactant and product is at its lowest found, in a cell of its own with the whole layer.", "the_layer_alone_in_rev-vdW-DF2": {"copies_by_their_bonds": {"B to 3 Mo": 22, "B to 4 Mo": 4}, "contacts_of_bonding_length_between_copies": {"B–B": 40}}, "search": "The learned potential PET-MAD began 18 scans and 40 guesses with the bonds half made, and refined the lowest. DFT tried 2 of its lowest paths, and a lower one may exist. Moves between sites are taken to be faster than the step.", "known_errors": ["Against 15 barriers of small molecules on Ru, Rh, Ir and NiAl, derived from measurements (three are those of functionals that match molecular beams, one of them RPBE), the mean absolute error was 0.41 eV (46% of the mean size) in rev-vdW-DF2, 0.50 (55%) in r²SCAN+rVV10, 0.35 (39%) in optB88-vdW and 0.16 (18%) in RPBE. On average rev-vdW-DF2 put the 7 from the gas 0.56 eV (77%) too low, the 5 splittings on the surface 0.29 eV (31%) too low and the 3 recombinations 0.28 eV (22%) too high. In rev-vdW-DF2, 29 differences between them of over 0.2 eV (0.87 on average) were 58% off, and 86% had the right sign. So rev-vdW-DF2 missed our pass mark (0.2 eV and 25%, with differences under 50% off and 85% right in sign). RPBE met it. Trends between faces are barely tested. No measured case had a halogen, a precursor or a large ligand, or was on Mo or a silicide.", "In all 26 whole reactions that were checked against tabulated enthalpies (of metal halides, carbonyls and RuO₄), all four methods put the way from the gaseous precursor to the film too far uphill, by a mean 1.6 to 1.9 eV a molecule (47% to 57% of the mean size). Their spread doesn't show this error, and how it's shared among the steps is unknown.", "That check is of clean faces. Among spectators only two values were checked, water's binding among O on Ru and CO's barrier to burning among O on Rh (with 0.44 of a layer, against the measured 0.5), and the mean absolute error was 0.18 eV (20% of the mean size) in rev-vdW-DF2, 0.33 (37%) in r²SCAN+rVV10, 0.18 (21%) in optB88-vdW and 0.27 (30%) in RPBE. These are too few for a pass.", "A lower arrangement may exist. A fragment that is no step's reactant has seldom had such a start.", "Of 161 random states and tops on covered faces, a search twice as long from another seed found one lower by over 0.1 eV for 29 (18%), by 1.12 eV at most, and only a higher one for 25. It found one for 1 of the 2 that had none.", "In 14 random cases with no spin in the narrower cells, VASP's r²SCAN+rVV10 gave the saddles' heights over their two ends within 0.008 eV of this program's on average (1.0% of their mean size), and 0.04 eV at worst."], "outcome": "The top is a saddle that was converged on DFT's forces, with a negative curvature along its mode. DFT relaxations from its two sides gave the structures before and after it. Those could stop at 0.05 eV/Å, so either may be a shelf and no true minimum.", "top_above_the_reactants_eV": {"covered": {"rev-vdW-DF2": 0.25, "r²SCAN+rVV10": 0.35, "optB88-vdW": 0.24, "RPBE": 0.22, "range": "0.13 eV, 49% of their mean size (0.11 eV without RPBE)"}, "clean": {"rev-vdW-DF2": 0.2, "r²SCAN+rVV10": 0.24, "optB88-vdW": 0.18, "RPBE": 0.17}}, "top_above_the_free_molecule_eV": {"covered": {"rev-vdW-DF2": -3.15, "r²SCAN+rVV10": -3.14, "optB88-vdW": -2.95, "RPBE": -1.37, "range": "1.78 eV, 67% of their mean size (0.20 eV without RPBE)", "signs": "agree"}, "clean": {"rev-vdW-DF2": -5.16, "r²SCAN+rVV10": -5.58, "optB88-vdW": -5.1, "RPBE": -3.01}}, "rise_of_the_top_from_the_clean_face_eV": {"rev-vdW-DF2": 2.01, "r²SCAN+rVV10": 2.44, "optB88-vdW": 2.15, "RPBE": 1.64, "range": "0.80 eV, 39% of their mean size (0.43 eV without RPBE)", "signs": "agree"}, "rates": {"about": "By transition-state theory, at kT/h over the highest in free energy of the top and the two sides, with no tunnelling, diffusion or count of equivalent paths. Where two fragments meet, a constant is per site, and is to be multiplied by both coverages. The adsorbate's atoms vibrate harmonically on a rigid slab, with imaginary modes and those under 50 cm⁻¹ raised to that, which understates the entropy of what is loosely bound. They leave out the layer's own vibrations and the entropy of its arrangements. The products apart have no energy here, so no rise to them is counted.", "°C": [200, 300, 400], "forward": {"rev-vdW-DF2_zero_point_change_to_the_top_eV": -0.02, "rev-vdW-DF2_prefactor_over_the_top_at_300_°C_per_s": "3.5e+12", "log10_rate_constant_per_s": {"rev-vdW-DF2": [10.0, 10.5, 10.8], "r²SCAN+rVV10": [8.9, 9.6, 10.0], "optB88-vdW": [10.2, 10.6, 10.9], "RPBE": [10.3, 10.7, 11.0], "range": [1.4, 1.1, 1.0], "range_without_RPBE": [1.3, 1.0, 0.9]}}, "from_the_gas": {"about": "Of an ideal gas that is trapped at every collision, and then either leaves or takes this step, on 15 sites a nm².", "collisions_per_site_and_s_at_10_Pa": [5500.0, 5000.0, 4600.0], "log10_chance_per_collision": {"rev-vdW-DF2": [0.0, 0.0, 0.0], "r²SCAN+rVV10": [0.0, 0.0, 0.0], "optB88-vdW": [0.0, 0.0, 0.0], "RPBE": [0.0, 0.0, 0.0], "range": [0.0, 0.0, 0.0], "range_without_RPBE": [0.0, 0.0, 0.0]}}}, "in_rev-vdW-DF2": {"apart": {"MoOCl3*": "Mo to 6 B and 1 Mo; Cl to 1 B (×2); O to 2 B", "Cl*": "Cl to 1 B"}, "along_the_path": {"before": {"eV_against_the_top_on_the_structures_mesh": -0.25, "parting_Mo1–Cl4_Å": 2.32, "bonded": "Mo to 6 B and 1 Mo; Cl to 1 B; O to 2 B"}, "top": {"eV_against_the_top_on_the_structures_mesh": 0.0, "parting_Mo1–Cl4_Å": 2.53, "bonded": "Mo to 6 B and 1 Mo; Cl to 1 B; O to 2 B"}, "after": {"eV_against_the_top_on_the_structures_mesh": -0.59, "parting_Mo1–Cl4_Å": 3.73, "bonded": "Mo to 6 B and 1 Mo; Cl to 1 B (×2); O to 2 B"}}, "at_the_top": {"bonds_to_the_slab_Å": {"Mo1–B(l)": [2.21, 2.23, 2.26, 2.26, 2.42, 2.44], "Mo1–Mo(s)": [3.08], "Cl3–B(l)": [1.88], "O5–B(l)": [1.44, 1.54]}, "own_bonds_Å": {"Mo1–Cl2": 2.3, "Mo1–Cl3": 2.65, "Mo1–Cl4": 2.53, "Mo1–O5": 2.11}, "bader_charge_e": -1.45, "bader_charges_e": {"Mo1": 1.43, "Cl2": -0.46, "Cl3": -0.54, "Cl4": -0.4, "O5": -1.48}, "work_function_eV": {"the_layer_alone": 5.95, "with_it": 6.23}, "wavenumbers_cm-1": "46i 71 99 120 146 167 192 207 226 249 305 386 452 483 691", "structure_Å": "Mo1 0.00 0.00 2.96; Cl2 0.58 0.41 5.16; Cl3 -2.03 1.69 3.18; Cl4 -1.95 -1.33 3.88; O5 2.03 -0.45 2.63; Mo(s) 0.22 0.10 -0.11; B(l) 1.94 0.84 1.79; B(l) 0.43 1.77 1.62; B(l) -0.07 -1.76 1.55; B(l) -1.44 -0.72 1.45; B(l) 1.56 -1.05 1.41; B(l) -1.31 1.10 1.55"}}, "doubts": ["Some of these results are doubtful; see the notes after them."], "notes_on_the_results": {"doubts": ["In rev-vdW-DF2 1 of 5 starts of MoOCl3* on the clean face didn't stay as they were. The lowest of those became MoOCl2* + Cl*, 0.23 eV below the given state, which may be short-lived.", "On PET-MAD 60 of 64 starts of MoOCl3* on the clean face broke up, so it may split as it lands. Its state is only the lowest that stayed whole."]}, "run_times": ["a search for a fragment's layers with the learned potential PET-MAD (90 atoms): 1,291 s on 16 vCPUs (AMD EPYC).", "anneals by molecular dynamics, and relaxations with a learned potential, and not DFT (90 atoms): 108 s on one shared H100.", "relaxations with a learned potential, and not DFT (90 atoms): 1 s on one shared H100.", "rev-vdW-DF2 relaxation of a slab in our DFT code, 5 runs (90 atoms): 45 to 91 s each on 16 vCPUs (AMD EPYC).", "rev-vdW-DF2 single point on a slab in our DFT code, with a search for lower electronic states, 4 runs (90 to 95 atoms): 34 to 686 s each on 16 vCPUs (AMD EPYC, Intel Xeon).", "a search for a fragment's poses with the learned potential PET-MAD (95 atoms): 1,388 s on 16 vCPUs (Intel Xeon).", "a search for a step's saddles with the learned potential PET-MAD (95 atoms): 1,821 s on 16 vCPUs (Intel Xeon).", "rev-vdW-DF2 search for a saddle and its ends in our DFT code, with the learned potential PET-MAD choosing the steps (95 atoms): 939 s on 16 vCPUs (Intel Xeon).", "r²SCAN+rVV10 single point on a slab in our DFT code, with a search for lower electronic states, 2 runs (90 to 95 atoms): 211 to 268 s each on 16 vCPUs (AMD EPYC, Intel Xeon).", "optB88-vdW single point on a slab in our DFT code, with a search for lower electronic states, 2 runs (90 to 95 atoms): 79 to 111 s each on 16 vCPUs (Intel Xeon).", "RPBE single point on a slab in our DFT code, with a search for lower electronic states, 2 runs (90 to 95 atoms): 142 to 146 s each on 16 vCPUs (Intel Xeon).", "rev-vdW-DF2 force constants of an adsorbate by finite differences in our DFT code (95 atoms): 1,680 s on 16 vCPUs (Intel Xeon)."]}